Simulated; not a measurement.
{"material": "perovskite SrZrO₃ with 2 interstitial H and 1 Sr vacancy in 8 formula units, in the lowest arrangement found, stress-free", "wanted": "its permittivity, soft modes and gap, as a capacitor's dielectric", "series": ["perovskite SrMO₃ with 2 interstitial H and 1 Sr vacancy in 8 formula units, in the lowest arrangement found, stress-free: M changes", "perovskite AZrO₃ with 2 interstitial H and 1 A vacancy in 8 formula units, in the lowest arrangement found, stress-free: A changes"], "method": "Plane-wave PAW DFT in VASP 6.6.1 (a patched build, r10 and r13), at 0 K and without spin, in a neutral periodic cell, Sr₇Zr₈H₂O₂₄. It has a cutoff of 600 eV, mostly the GW potentials, a correction for Pulay stress, and 8 k-points, moved a quarter of a step off Γ. The learned potential PET-MAD relaxed all 144 distinct arrangements of the added and missing atoms. It then searched for distortions from 222 shaken starts, and PBEsol relaxed its lowest 2 minima and went on from the lowest. The arrangements had two searches, of which the second and longer favoured symmetric ones, and replaced the first only if PBEsol put it 3 meV per formula unit lower. Each functional relaxed the atoms and the lattice itself, and went on downhill wherever a vibration at Γ was unstable, alone or with a strain, whose stiffness was taken from the learned potential. So only distortions with this cell's period were tried. Force constants are by central differences: along all 120 directions in PBEsol, and along the soft and polar ones (24 in r²SCAN+rVV10 and 25 in the LDA) in the others, with PBEsol's between the rest. Optical permittivities and Born charges are by perturbation theory, which VASP doesn't have for meta-GGAs. So each permittivity that is labelled r²SCAN+rVV10 has that functional's structure and forces, but PBEsol's optical part and Born charges on that structure. For fields of 1 MV/cm, the atoms are relaxed at fixed strain under the field's forces on their zero-field Born charges, with the symmetry that the field leaves. Gaps are on a finer mesh through Γ. A hybrid's is for the r²SCAN+rVV10 structure, as PBEsol's gap there plus the hybrid's change from it on a coarse mesh. The dielectric-dependent hybrid is PBE0 with its share of exact exchange set to 1 over PBEsol's mean optical permittivity there. In PBEsol the force constants and the relaxations in a field have a real-space grid twice as fine as the structure's, since the force on Zr is sensitive to it.", "definitions": "Permittivities are relative and at fixed strain, for one domain with classical ions at 0 K, and have no part from moving walls, hopping defects or carriers. a, b and c are the conventional axes of the ideal perovskite structure, as this cell deforms them. Where it shears them, values along a, b and c are along the three perpendicular directions that lie nearest to them. A mean is a third of the trace. A numerical range is for every force constant being 0.1 eV/Å² stiffer or softer, and a permittivity is given as over a value where a direction that carries a dipole is too flat to resolve. The permittivity between two fields is the change in electric displacement over the change in field, each applied to the relaxed cell. An axis's soft mode is the lowest transverse vibration that gives at least a tenth of the ions' permittivity along it, or else the one that gives most. Where several give about a tenth, a slight change in the forces can change which that is. A negative frequency is an imaginary one. A polar distortion is one that allows a polarisation which the ions on their ideal sites wouldn't, and may be only a dopant's off-centring. Shifts are from the nearest ideal sites, less the anions' mean shift. Their polarisation has no part from the electrons, and includes that of the atoms that move around a dopant or vacancy, which isn't ferroelectricity. Space groups hold within 0.012 Å, and coordinations are Hoppe's effective ones. A cell's framework is the bonds of the cations on Zr's sites, up to 1.3 times each one's mean length. The cell counts as its phase while it keeps most of the ideal framework's bonds, gains few others, and keeps roughly its shape, so it may be tilted, distorted, or rebuilt around a dopant.", "known_errors": ["Against measurements, where the first method is judged by marks that were set beforehand. In these checks alone, a cell with any polar distortion counts as having a 1/ε of 0, since none of the measured crystals is ferroelectric.", "1/ε of zirconates, hafnates, scandates and like perovskites at room temperature, in r²SCAN+rVV10, PBEsol and the LDA: 22 values are off by a mean 10%, 13% and 11%, or with signs −2.5%, −8% and −2.3% (mark 20%). That passes.", "1/ε between undoped oxides or their axes, in r²SCAN+rVV10, PBEsol and the LDA: 20 changes are off by 23%, 24% and 26% of their mean size (mark 50%); the sign is right in 20, 20 and 20 of 20 (mark 80%). That passes. Scored again afterwards, with each polar cell's own permittivity: 20 changes are off by 24%, 26% and 26% of their mean size; the sign is right in 20, 19 and 20 of 20.", "1/ε with doping or alloying, in rutile, perovskites and MgO, where Al in rutile has only a sign, in r²SCAN+rVV10, PBEsol and the LDA: 7 changes are off by 132%, 122% and 136% of their mean size (mark 50%); the sign is right in 8, 5 and 7 of 10 (mark 80%). That misses. Scored again afterwards, with each polar cell's own permittivity: 7 changes are off by 62%, 72% and 63% of their mean size; the sign is right in 8, 6 and 7 of 10.", "The permittivity in a field has no check against measurements for such oxides.", "Undoped oxides' soft modes at room temperature, in r²SCAN+rVV10, PBEsol and the LDA: 11 values are off by a mean 17%, 27% and 15%, or with signs −14%, −27% and −9% (mark 15%). That misses.", "Undoped oxides' lattice constants at room temperature, in r²SCAN+rVV10, PBEsol and the LDA: 12 values are off by a mean 0.2%, 0.3% and 1.2%, or with signs −0.2%, −0.3% and −1.2% (mark 0.5%). That passes.", "Undoped oxides' optical permittivity, which for the first method is PBEsol's on its structure, in r²SCAN+rVV10, PBEsol and the LDA: 7 values are off by a mean 15%, 16% and 15%, or with signs 15%, 16% and 15% (mark 10%). That misses.", "Undoped oxides' gaps, mostly optical ones, in HSE06, the dielectric-dependent hybrid, r²SCAN+rVV10, PBEsol and the LDA: 18 values are off by a mean 8%, 6%, 29%, 42% and 40%, or with signs −2.6%, 3.0%, −29%, −42% and −40% (mark 10%); 11 changes are off by 38%, 20%, 38%, 48% and 43% of their mean size (mark 50%); the sign is right in 10, 11, 10, 9 and 10 of 11 (mark 80%). That passes.", "A ferroelectric cell's permittivity is that of one frozen domain. So a dopant or strain that makes it more polar can lower it here, and yet raise it at room temperature, by bringing the Curie point nearer. No such permittivity has a check against measurements.", "A finer k-mesh moved a soft mode's force constant by up to 0.1 eV/Å² in rutile, anatase and SrTiO₃, which is about 3% of a permittivity of 100, and 30% of one of 1,000. Equivalent axes can differ by as much. Four cases were repeated whole on finer meshes, which moved their gaps by under 1%.", "In the first 63 repeats in Quantum ESPRESSO, with other potentials, PBEsol's 1/ε differed by a median 3%. Soft crystals differed more: KTaO₃'s permittivity was about 330 here and 2,500 there, and BaO's 109 and 75.", "A doped cell is one arrangement, and not an average over them. So the arrangement, and the cell's shape, can decide the sign of a change, and of a trend with the share.", "The learned potential slightly favours polar forms. Of the first 135 cells that were searched again from another seed, two ended lower, by 1 and 4 meV per formula unit. "], "doubts": ["Some of these results are doubtful; see the notes after them."], "static_permittivity_along_a_b_c": {"r²SCAN+rVV10": [32.5, 29.6, 32.9], "PBEsol": [35.5, 32.2, 35.1], "LDA": [32.7, 28.8, 30.8]}, "mean_static_permittivity": {"r²SCAN+rVV10": 31.6, "PBEsol": 34.3, "LDA": 30.8}, "optical_permittivity_along_a_b_c": {"PBEsol on the r²SCAN+rVV10 structure": [4.59, 4.38, 4.58], "PBEsol": [4.59, 4.38, 4.58], "LDA": [4.59, 4.39, 4.59]}, "along a (the most polarisable axis in PBEsol)": {"static_permittivity's_numerical_range": {"r²SCAN+rVV10": [31.6, 33.6], "PBEsol": [34.4, 37.2], "LDA": [31.4, 36.3]}, "permittivity_between_fields_of_±1_MV_per_cm": {"r²SCAN+rVV10": 32.5, "PBEsol": 35.5, "LDA": 32.4}, "polarisation_gained_in_each_field_uC_per_cm2": {"r²SCAN+rVV10": [2.79, 2.79], "PBEsol": [3.05, 3.05], "LDA": [2.78, 2.78]}, "energy_stored_in_each_field_J_per_cm3": {"r²SCAN+rVV10": [1.39, 1.39], "PBEsol": [1.52, 1.52], "LDA": [1.38, 1.38]}}, "soft_mode_along_a_b_c_per_cm": {"r²SCAN+rVV10": [188, 225, 87], "PBEsol": [182, 129, 84], "LDA": [220, 76, 86]}, "its_share_of_the_ions'_permittivity": {"r²SCAN+rVV10": [0.15, 0.1, 0.16], "PBEsol": [0.15, 0.1, 0.2], "LDA": [0.13, 0.1, 0.16]}, "the_cell's_lowest_and_highest_optical_vibration_per_cm": {"PBEsol": [59, 3587]}, "gap_eV": {"r²SCAN+rVV10": 4.03, "PBEsol": 3.49, "LDA": 3.51, "HSE06": 5.08, "dielectric-dependent hybrid": 5.57}, "dielectric-dependent_hybrid's_share_of_exact_exchange": 0.221, "space_group": {"r²SCAN+rVV10": "Pm, with a polar distortion", "PBEsol": "Pm, with a polar distortion", "LDA": "Pm, with a polar distortion"}, "a_b_c_A": {"r²SCAN+rVV10": [4.103, 4.129, 4.068], "PBEsol": [4.094, 4.12, 4.057], "LDA": [4.064, 4.082, 4.02]}, "angles_deg": {"r²SCAN+rVV10": [89.7, 90.0, 90.0], "PBEsol": [89.6, 90.0, 90.0], "LDA": [89.5, 90.0, 90.0]}, "volume_per_formula_unit_A3": {"r²SCAN+rVV10": 68.93, "PBEsol": 68.43, "LDA": 66.67}, "mean_polar_shift_of_Zr_along_a_b_c_A": {"r²SCAN+rVV10": [0.0, 0.014, 0.055], "PBEsol": [0.0, 0.016, 0.058], "LDA": [0.0, 0.017, 0.057]}, "polarisation_of_the_ions'_shifts_by_formal_charges_uC_per_cm2": {"r²SCAN+rVV10": 7.3, "PBEsol": 7.7, "LDA": 7.9}, "mean_angle_at_the_anions_that_join_octahedra_deg": {"r²SCAN+rVV10": 155.0, "PBEsol": 154.6, "LDA": 153.7}, "what_explains_them_in_r²SCAN+rVV10": {"by_element": {"Sr": {"mean_bond_A": 2.668, "shortest_bond_A": 2.515, "coordination": 8.0, "largest_shift_A": 0.33, "mean_PBEsol_born_charge_along_a_b_c_e": [2.48, 2.52, 2.46]}, "Zr": {"mean_bond_A": 2.094, "shortest_bond_A": 2.033, "coordination": 5.9, "largest_shift_A": 0.12, "mean_PBEsol_born_charge_along_a_b_c_e": [6.02, 5.47, 5.96]}, "O": {"largest_shift_A": 0.6, "mean_PBEsol_born_charge_along_a_b_c_e": [-2.76, -2.6, -2.74]}, "H": {"mean_bond_A": 0.968, "shortest_bond_A": 0.968, "coordination": 1.0, "largest_shift_A": 0.91, "mean_PBEsol_born_charge_along_a_b_c_e": [0.37, 0.42, 0.41]}}, "framework's_bonds": {"ideal": 48, "lost": 0, "new": 0}, "valence_edge": {"over_the_mean_potential_at_the_oxygen_cores_eV": 121.86, "elements'_shares": {"O": 0.96}}, "conduction_edge": {"over_the_mean_potential_at_the_oxygen_cores_eV": 125.9, "elements'_shares": {"Zr": 0.84, "Sr": 0.1, "O": 0.06}}}, "changes": {"from": "perovskite SrZrO₃, stress-free", "1000 over the mean static permittivity": {"r²SCAN+rVV10": 2.5, "PBEsol": 2.4, "LDA": 2.0, "methods_agree_on_the_sign": "yes"}, "the permittivity between fields of ±1 MV/cm along the most polarisable axis": {"r²SCAN+rVV10": -3.4, "PBEsol": -3.9, "LDA": -2.7, "methods_agree_on_the_sign": "yes"}, "the gap, in eV": {"r²SCAN+rVV10": -0.27, "PBEsol": -0.27, "LDA": -0.29, "HSE06": -0.27, "dielectric-dependent hybrid": -0.2, "methods_agree_on_the_sign": "yes"}}, "a_further_search": "A search three times as long as the first, from another seed, ended no more than 0.5 meV per formula unit lower in PBEsol.", "r²SCAN+rVV10_structure": {"cell_A": [[8.207, 0.0, 0.0], [0.0, 8.258, 0.022], [0.0, 0.022, 8.136]], "fractional_positions": {"Sr": "0.0000 0.0139 0.0001; 0.0000 0.0199 0.5331; 0.0000 0.5190 0.0112; 0.0000 0.5103 0.5258; 0.5000 0.9881 0.9865; 0.5000 0.9891 0.5117; 0.5000 0.4816 0.4870", "Zr": "0.2488 0.2387 0.2532; 0.2540 0.2557 0.7577; 0.2485 0.7606 0.2565; 0.2516 0.7473 0.7543; 0.7512 0.2387 0.2532; 0.7460 0.2557 0.7577; 0.7515 0.7606 0.2565; 0.7484 0.7473 0.7543", "O": "0.2725 0.1940 0.0030; 0.0000 0.2853 0.2115; 0.2025 0.9989 0.2979; 0.2213 0.2991 0.4966; 0.0000 0.2217 0.7702; 0.2639 0.0011 0.7082; 0.2168 0.7906 0.0045; 0.0000 0.6931 0.2729; 0.2990 0.4995 0.1936; 0.2788 0.6968 0.4988; 0.0000 0.7721 0.7141; 0.2143 0.5003 0.7904; 0.7275 0.1940 0.0030; 0.5000 0.2121 0.2921; 0.7975 0.9989 0.2979; 0.7787 0.2991 0.4966; 0.5000 0.2626 0.7076; 0.7361 0.0011 0.7082; 0.7832 0.7906 0.0045; 0.5000 0.8075 0.2400; 0.7010 0.4995 0.1936; 0.7212 0.6968 0.4988; 0.5000 0.7581 0.7720; 0.7857 0.5003 0.7904", "H": "0.3568 0.5001 0.0898; 0.6432 0.5001 0.0898"}}, "notes_on_the_results": {"doubts": ["In r²SCAN+rVV10, PBEsol and the LDA the cell is polar, so its permittivity may be a frozen ferroelectric's, and far from that at room temperature."]}, "run_times": ["a search with the learned potential PET-MAD, 2 runs (41 atoms): 431 to 648 s each on 16 vCPUs (AMD EPYC).", "a search with the learned potential PET-MAD (41 atoms): 618 s on 32 vCPUs (AMD EPYC).", "PBEsol relaxation in VASP, 8 runs (41 atoms): 213 to 769 s each on 32 vCPUs (AMD EPYC, Intel Xeon).", "PBEsol forces on displaced atoms in VASP, 18 runs (41 atoms): 1,312 to 2,956 s each on 32 vCPUs (AMD EPYC, Intel Xeon).", "r²SCAN+rVV10 relaxation in VASP (41 atoms): 635 s on 32 vCPUs (AMD EPYC).", "PBEsol permittivity and Born charges by perturbation theory in VASP, 2 runs (41 atoms): 1,191 to 1,470 s each on 32 vCPUs (AMD EPYC).", "r²SCAN+rVV10 forces on displaced atoms in VASP, 7 runs (41 atoms): 882 to 1,393 s each on 32 vCPUs (AMD EPYC, Intel Xeon).", "LDA relaxation in VASP (41 atoms): 559 s on 32 vCPUs (Intel Xeon).", "LDA forces on displaced atoms in VASP, 3 runs (41 atoms): 247 to 1,471 s each on 32 vCPUs (AMD EPYC, Intel Xeon).", "r²SCAN+rVV10 relaxation under constant forces in VASP, 3 runs (41 atoms): 1,334 to 1,423 s each on 32 vCPUs (Intel Xeon).", "r²SCAN+rVV10 levels on a fine mesh in VASP (41 atoms): 654 s on 32 vCPUs (Intel Xeon).", "PBEsol relaxation under constant forces in VASP (41 atoms): 510 s on 32 vCPUs (AMD EPYC).", "PBEsol levels on a fine mesh in VASP, 2 runs (41 atoms): 381 to 829 s each on 32 vCPUs (AMD EPYC, Intel Xeon).", "LDA permittivity and Born charges by perturbation theory in VASP (41 atoms): 887 s on 32 vCPUs (AMD EPYC).", "LDA relaxation under constant forces in VASP (41 atoms): 236 s on 32 vCPUs (Intel Xeon).", "LDA levels on a fine mesh in VASP (41 atoms): 593 s on 32 vCPUs (Intel Xeon).", "HSE06 single point in VASP (41 atoms): 1,072 s on 32 vCPUs (Intel Xeon).", "dielectric-dependent hybrid single point in VASP (41 atoms): 783 s on 32 vCPUs (AMD EPYC)."]}